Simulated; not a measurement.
{"formula": "Bi3AsTe3S3", "space_group": "R3m", "property": "effective masses", "method": {"name": "r²SCAN+rVV10 without spin–orbit coupling or phonons, as the bare bands' conductivity masses, averaged over each edge's carriers at 300 K", "program": "The DFT code and BoltzTraP2 26.3.1", "known_error": "In our tests on two lead chalcogenides, of whose gaps spin–orbit coupling takes much, masses without it were about four times the measured ones or more."}, "notes": ["A carrier's mass is the harmonic mean over directions.", "The distance to the next band is the least at one k-point, among the states within 0.1 eV of the edge.", "Coordinates of k are in the reciprocal axes of the conventional cell.", "The remaining notes are on the crystal's structure and ground state.", "Without spin–orbit coupling, the gap in r²SCAN+rVV10 of a compound of Pb, Bi or Po can be far wider than the real one, as it is in PbTe and Bi₂Te₃.", "With spin–orbit coupling a gap in r²SCAN+rVV10 is usually too narrow, so it needn't be nearer the real one than the gap without."], "caution": "Some of these results are doubtful; see the notes after them.", "structure": {"cell": {"a": 4.109, "c": 58.888}, "sites": [["Bi", "3a", 0, 0, 0], ["Bi", "3a", 0, 0, 0.1049], ["Bi", "3a", 0, 0, 0.4996], ["As", "3a", 0, 0, 0.6104], ["Te", "3a", 0, 0, 0.1977], ["Te", "3a", 0, 0, 0.4072], ["Te", "3a", 0, 0, 0.9176], ["S", "3a", 0, 0, 0.3034], ["S", "3a", 0, 0, 0.6905], ["S", "3a", 0, 0, 0.8029]], "relaxed_in": "r²SCAN+rVV10", "starting_structure": "a calculated one, made by putting other elements into a structure from the Materials Project or the Crystallography Open Database and relaxing it with the learned potential PET-OMat"}, "values": {"electron_mass_mₑ": 0.29, "electron_masses_by_direction_mₑ": {"in the ab plane": 0.23, "along c": 0.56}, "electron_density_of_states_mass_mₑ": 0.26, "effective_density_of_conduction_states_at_300_K_per_cm3": 3.4e+18, "conduction_bottom_at": "Γ", "distance_to_the_next_conduction_band_eV": 0.64, "hole_mass_mₑ": 0.54, "hole_masses_by_direction_mₑ": {"in the ab plane": 0.41, "along c": 1.4}, "hole_density_of_states_mass_mₑ": 1.6, "effective_density_of_valence_states_at_300_K_per_cm3": 5e+19, "valence_top_at": "near k = (0.06, 0, 0.62)", "distance_to_the_next_valence_band_eV": 0.3}, "ground_state": {"method": "r²SCAN+rVV10", "program": "dft", "energy_above_hull_meV_per_atom": 39, "magnetic_order": "none"}, "notes_on_the_results": {"notes": ["Spin–orbit coupling, which is left out, takes much of HSE06's gap, so the real masses may be far from these, and even several times lighter.", "With spin–orbit coupling HSE06 leaves little or no gap, so the real crystal may be a semimetal without these band edges."]}, "run_times": {"this_property": ["r²SCAN+rVV10 single point with band energies, 2 runs (10 atoms, 100 k-points): 12 s (bands at 1 k-point) and 19 s (bands at 28 k-points) on 4 vCPUs (AMD EPYC).", "r²SCAN+rVV10 single point with band energies, 5 runs (10 atoms, 100 k-points): from 19 s (bands at 121 k-points) to 38 s (bands at 320 k-points) on 16 vCPUs (AMD EPYC), summing to 2.3 min.", "BoltzTraP2, band interpolation and Boltzmann transport (10 atoms, 4 bands, 553 irreducible k-points): 19 s on 4 vCPUs (AMD EPYC).", "Together these used 40 vCPU-minutes."]}}